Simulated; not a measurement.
{"formula": "GaMo4Se4S4", "space_group": "F-43m", "property": "electric field gradients and quadrupole couplings", "method": {"name": "r²SCAN", "program": "dft", "known_error": "In our tests on 74 crystals, none a known magnet or with a U, 83 quadrupole couplings lay typically 10% from the measured ones, but small ones can be far off, and in four salts with nearly degenerate d orbitals Fe's Mössbauer splittings were mostly 1.6 to 3 times too large."}, "notes": ["The gradients are for atoms at rest. Vzz is the tensor's principal value of largest size. A coupling is the size of eQVzz/h, for the isotope's tabulated quadrupole moment Q (Stone, IAEA, INDC(NDS)-0833, 2021).", "The remaining notes are on the crystal's structure and ground state.", "r²SCAN can choose the wrong magnetic order, or give one to a crystal that really has none."], "caution": "The crystal's structure or ground state is in some doubt; see the notes after the results.", "structure": {"cell": {"a": 10.114}, "sites": [["Ga", "4a", 0, 0, 0], ["Mo", "16e", 0.4019, 0.4019, 0.4019], ["Se", "16e", 0.1359, 0.1359, 0.1359], ["S", "16e", 0.6297, 0.6297, 0.6297]], "relaxed_in": "r²SCAN", "starting_structure": "a calculated one from the Materials Project"}, "values": {"sites": {"Ga": {"Vzz_1e21_V_per_m2": 0.57, "asymmetry": 0.28, "isotope": "69Ga", "quadrupole_coupling_size_MHz": 2.34, "highest_NQR_line_MHz": 1.18}, "Mo": {"Vzz_1e21_V_per_m2": -2.87, "asymmetry": 0.5, "isotope": "95Mo", "quadrupole_coupling_size_MHz": 1.52, "highest_NQR_line_MHz": 0.438}, "Se": {"Vzz_1e21_V_per_m2": 11.3, "asymmetry": 0.05}, "S": {"Vzz_1e21_V_per_m2": -4.83, "asymmetry": 0.22, "isotope": "33S", "quadrupole_coupling_size_MHz": 8.11, "highest_NQR_line_MHz": 4.09}}}, "ground_state": {"method": "r²SCAN", "program": "dft", "energy_above_hull_meV_per_atom": 0, "magnetic_order": "ferromagnetic", "kind_of_order_is_decided_in_this_method": false}, "notes_on_the_results": {"notes": ["By Löwdin's projections, S's p orbital along the axis of Vzz holds 1.50 electrons, and the two across it 1.40 each on average. These counts move charge from anions to cations, so they compare only between sites with like neighbours, and to about 0.03 electron. In our tests an imbalance of under 0.2 electron followed the gradient poorly.", "The gradients are those of the magnetic state, whose order, uneven filling of the orbitals or slight distortion can give a site a gradient or an asymmetry that the structure's symmetry forbids. Where it makes a site's atoms differ, the largest is given. Vzz runs from −2.87 to −2.58 at Mo. An NQR line leaves out the hyperfine field of that order, which would split it.", "The remaining notes are on the crystal's structure and ground state.", "The magnetic order is undecided, since the lowest states are too close to rank with confidence.", "A distortion to a lower symmetry strains the crystal by up to 0.9% and shifts atoms by up to 0.04 Å, which is averaged out in the structure that is given.", "In r²SCAN, a gap as narrow as this crystal's is often half the real one, or less."]}, "run_times": {"this_property": ["r²SCAN single point with electric field gradients (13 atoms, 144 k-points, spin-polarised): 86 s on 4 vCPUs (AMD EPYC).", "r²SCAN single point (13 atoms, 144 k-points, spin-polarised): 1.9 min on 4 vCPUs (AMD EPYC).", "Together these used 13 vCPU-minutes."]}}